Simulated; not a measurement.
{"formula": "BiNi2Te2", "space_group": "R-3m", "property": "plasma frequency and Fermi velocity", "method": {"name": "r²SCAN+rVV10", "program": "The DFT code and BoltzTraP2 26.3.1", "known_error": "In our tests on 28 metals, its plasma frequencies missed the measured ones by 13% in the median and were mostly too high, most of all in the magnets Fe and FeSn, at 1.7 and 2.6 times the measured."}, "notes": ["BoltzTraP2 interpolated the bands from 540 irreducible k-points. The sums over the Fermi surface are at 300 K, without spin–orbit coupling. The plasma frequency is Drude's, unscreened. All electrons are taken to have one mean free path λ, which isn't calculated. Correlations that make electrons heavier are left out."], "caution": "The crystal's structure or ground state is in some doubt; see the notes after the results.", "values": {"plasma_frequency_eV": 5.64, "rms_fermi_velocity_1e5_m_per_s": 6.19, "resistivity_times_mean_free_path_1e-16_ohm_m2": 10.0, "lowest_plasma_frequency_eV": 4.3, "highest_plasma_frequency_eV": 6.2, "resistivity_times_mean_free_path_along_best_axis_1e-16_ohm_m2": 8.51, "resistivity_times_mean_free_path_along_worst_axis_1e-16_ohm_m2": 15.5}, "structure": {"cell": {"a": 3.86, "c": 25.459}, "sites": [["Bi", "3a", 0, 0, 0], ["Ni", "6c", 0, 0, 0.4012], ["Te", "6c", 0, 0, 0.2229]], "relaxed_in": "r²SCAN+rVV10", "starting_structure": "a calculated one from the Alexandria database"}, "ground_state": {"method": "r²SCAN+rVV10", "program": "dft", "energy_above_hull_meV_per_atom": 117, "magnetic_order": "none"}, "notes_on_the_results": {"notes": ["The plasma frequency is 6.20 eV in the ab plane and 4.30 along c, with a root mean square of 5.64. On their own k-mesh, these sums have 0.70 states per eV and atom at the Fermi level.", "The resistivity times λ is 8.51 × 10⁻¹⁶ Ω m² in the ab plane and 15.5 along c, with a harmonic mean of 10.0.", "The remaining notes are on the crystal's structure and ground state.", "Another structure of this formula, one built by analogy with a form of Ni₂SbTe₂, in space group P6_3/mmc, lies 108 meV per atom below the crystal."]}, "run_times": {"this_property": ["r²SCAN+rVV10 single point with band energies (5 atoms, 400 k-points, bands at 80 k-points): 17 s on 4 vCPUs (Intel Xeon).", "r²SCAN+rVV10 single point with band energies, 4 runs (5 atoms, 400 k-points): from 6 s (bands at 264 k-points) to 14 s (bands at 320 k-points) on 16 vCPUs (Intel Xeon), summing to 42 s.", "BoltzTraP2, band interpolation and Boltzmann transport, 3 runs (5 atoms, 7 bands): from 6 s (264 irreducible k-points) to 9 s (540 irreducible k-points) on 4 vCPUs, summing to 23 s.", "Together these used 14 vCPU-minutes."]}}